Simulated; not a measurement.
{"formula": "Ba4CoNbO8", "space_group": "Cmmm", "property": "surface energy and band edges", "of": {"face": "(1 1 0)", "termination": "half a plane of Co, with BaO at 0.77 Å beneath it as cut"}, "method": {"name": "r²SCAN+U (U = 2.3 eV on Co) on a slab", "program": "dft", "known_error": "Magnets with a gap are untested, and on ten faces of other crystals ionisation energies were on average 0.8 eV too low in r²SCAN and 0.4 eV off in HSE06, and up to 1.7 and 1.1 too low. No slab in those tests had a U."}, "notes": ["The slab was started in the crystal's magnetic order, and no other was tried at the face.", "The moments are sizes, for each element's outermost atoms, however deep those lie. Each is within a sphere whose radius is about 0.4 of its atom's shortest bond, so a change in that bond at the face changes the value by that alone.", "The cut leaves half of one plane on each side, and a face that ends in a whole plane can have very different values.", "The cut breaks 19.2 Ba–O (2.78 to 2.91 Å) and 7.2 Co–O (1.93 to 2.12 Å) bonds per nm², for the two new faces together.", "The slab is bare and stoichiometric. A learned potential (PET-OMat) chose its cut and starting positions, from which r²SCAN+U relaxed it, with its middle held. A reconstruction may have been missed.", "The remaining notes are on the crystal's structure and ground state.", "In our tests on oxides, the gap in r²SCAN with a U missed measured ones by 0.5 eV on average, and was about as often too wide as too narrow.", "r²SCAN+U can choose the wrong magnetic order, or give one to a crystal that really has none."], "caution": "Some of these results are doubtful; see the notes after them.", "structure": {"cell": {"a": 5.811, "b": 13.151, "c": 5.798}, "sites": [["Ba", "4i", 0, 0.3558, 0], ["Ba", "4j", 0, 0.1421, 0.5], ["Co", "2a", 0, 0, 0], ["Nb", "2c", 0.5, 0, 0.5], ["O", "4i", 0, 0.1466, 0], ["O", "4j", 0, 0.346, 0.5], ["O", "8o", 0.2589, 0, 0.2577]], "relaxed_in": "r²SCAN+U (U = 2.3 eV on Co)", "starting_structure": "a calculated one, made by putting other elements into a structure from the Materials Project or the Crystallography Open Database and relaxing it with the learned potential PET-OMat", "slab": {"atoms": 84, "thickness_A": 15.9, "surface_cell": {"a": 7.19, "b": 11.6, "gamma": 90.0}}}, "values": {"surface_energy_J_per_m2": 0.81, "ionisation_energy_eV": 3.98, "electron_affinity_eV": 2.21, "gap_at_face_eV": 1.77, "tensile_surface_stress_averaged_over_directions_N_per_m": -0.2, "outer_atoms_move_out_from_slab_middle_A": {"Co": -0.62}, "moment_within_spheres_of_topmost_atoms_μB": {"Co": 2.62}, "their_moment_within_spheres_in_the_crystal_μB": {"Co": 2.96}}, "ground_state": {"method": "r²SCAN+U", "program": "dft", "energy_above_hull_meV_per_atom": 0, "magnetic_order": "antiferromagnetic", "kind_of_order_is_decided_in_this_method": false}, "notes_on_the_results": {"notes": ["A calculation of the band edges in HSE06 failed.", "In the slab's middle, the orbitals that have a U started from the crystal's own filling. Near its faces they went on from a thinner slab's, which had started from that too. The free atoms were slightly shaken. Some or all of the outer Co ions ended in another filling than the crystal's. The outer ions' other fillings weren't searched, and one may lie lower."]}, "run_times": {"this_property": ["The learned potential PET-OMat, first guess at the structure, which DFT may not use (28 atoms): 7 s on 4 vCPUs (Intel Xeon).", "The learned potential PET-OMat, screening and relaxations of candidate slabs, 4 runs: from 60 s (at most 96 atoms, 1 face) to 3.8 min (at most 200 atoms, 6 faces) on 16 vCPUs (AMD EPYC), summing to 9.5 min.", "r²SCAN+U relaxation in a fixed cell, 9 runs (spin-polarised): from 70 s (28 atoms, 32 k-points, 7 steps) to 14 min (140 atoms, 6 k-points, cell with vacuum, 6 steps) on 16 vCPUs (Intel Xeon), summing to 43 min.", "r²SCAN+U single point, 2 runs (28 atoms, spin-polarised): 81 s (32 k-points) and 88 s (30 k-points) on 4 vCPUs (Intel Xeon).", "r²SCAN+U single point, 10 runs (spin-polarised): from 35 s (28 atoms, 42 k-points) to 9.6 min (140 atoms, 6 k-points, cell with vacuum) on 16 vCPUs (Intel Xeon), summing to 28 min.", "r²SCAN+U single point with band energies, 3 runs (spin-polarised, cell with vacuum): from 6.0 min (84 atoms, 8 k-points, bands at 22 k-points) to 25 min (140 atoms, 6 k-points, bands at 17 k-points) on 16 vCPUs (Intel Xeon), summing to 40 min.", "r²SCAN+U single point with band energies (28 atoms, 24 k-points, bands at 1 k-point, spin-polarised): 68 s on 4 vCPUs (Intel Xeon).", "HSE06 single point with band energies (28 atoms, 24 k-points, bands at 7 k-points, spin-polarised): 2.1 min on 16 vCPUs (Intel Xeon).", "HSE06 single point, unfinished, 2 runs (56 atoms, spin-polarised, cell with vacuum): 10 h (6 k-points) and 10 h (4 k-points) on 16 vCPUs (Intel Xeon).", "HSE06 single point, with its SCF unconverged (56 atoms, 4 k-points, spin-polarised, cell with vacuum): 23 min on 16 vCPUs (Intel Xeon).", "HSE06 single point, with its SCF unconverged, 2 runs (84 atoms, 2 k-points, spin-polarised, cell with vacuum): 22 to 29 min each on 32 vCPUs (Intel Xeon).", "Together these used 386 vCPU-hours.", "These runs were for 3 cuts of its faces together."]}}